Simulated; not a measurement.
{"formula": "SnGeSe3", "space_group": "P-31m", "property": "relaxed structure and formation energy", "method": {"name": "r²SCAN+rVV10", "program": "dft", "known_error": "On layered crystals in our tests, it missed measured formation enthalpies by 0.08 eV per atom and volumes by 1.9% on average. Its competing phases and elements may have used any of our builds. Put on one zero, their energies agreed within 0.13 meV per atom in nine of ten, but about one magnetic run in fifty ended in another state."}, "notes": ["A learned potential took the relaxation's first steps, and DFT finished it. No distortion of lower symmetry was looked for, except any that an order of spins or orbitals brings, so the crystal may be unstable against one.", "The values with spin–orbit coupling rest on a further run, with no atom moved. All the others leave it out.", "The hull is built from a list of measured and predicted phases of these elements, in the same method. Most of those were relaxed by a learned potential and then loosely by DFT, which in a few left the potential's cell as it was.", "The states at the Fermi level are averaged over about 0.1 eV.", "The formation energy is relative to grey Sn, diamond Ge and trigonal Se."], "structure": {"cell": {"a": 6.667, "c": 6.753}, "sites": [["Sn", "2c", "1/3", "2/3", 0], ["Ge", "2e", 0, 0, 0.1772], ["Se", "6k", 0.3392, 0, 0.2771]], "relaxed_in": "r²SCAN+rVV10", "before_relaxation": {"source": "a calculated one from the Alexandria database", "space_group": "P-31m", "cell": {"a": 6.77, "c": 7.075}, "sites": [["Sn", "2c", "1/3", "2/3", 0], ["Ge", "2e", 0, 0, 0.1716], ["Se", "6k", 0.3388, 0, 0.2672]]}}, "values": {"formation_energy_eV_per_atom": -0.344, "energy_above_hull_meV_per_atom": 28, "cohesive_energy_eV_per_atom": 3.47, "band_gap_eV": 0.0, "states_at_fermi_level_per_eV_per_atom": 0.44, "unenhanced_sommerfeld_coefficient_mJ_per_K2_per_mol_of_atoms": 1.05, "density_g_per_cm3": 5.47, "volume_Å3_per_atom": 26.0, "magnetic_order": "none", "formation_energy_with_spin_orbit_eV_per_atom": -0.34, "band_gap_with_spin_orbit_eV": 0.0, "states_at_fermi_level_with_spin_orbit_per_eV_per_atom": 0.44, "dimensions_of_bonding": 2, "is_polar": false, "nearest_neighbours_Å": {"Ge–Se": 2.36, "Sn–Se": 2.89}, "neighbours": {"Sn": "6 Se at 2.89 Å [SnSe₆ octahedron, angles 83 to 98°]", "Ge": "3 Se at 2.36 Å and 1 Ge at 2.39 Å [GeSe₃, with angles of 112°]", "Se": "1 Ge at 2.36 Å and 2 Sn at 2.89 Å"}, "shortest_distances_of_other_pairs_Å": {"Sn–Sn": 3.85}, "lowest_mixture_of_other_formulas": [{"formula": "GeSe2", "space_group": "I-42d", "share_of_atoms": 0.6, "formation_energy_eV_per_atom": -0.301, "structure_is_from": "the Materials Project"}, {"formula": "SnSe", "space_group": "Pnma", "share_of_atoms": 0.4, "formation_energy_eV_per_atom": -0.478, "structure_is_from": "the Materials Project"}], "energy_above_that_mixture_meV_per_atom": 28}, "notes_on_the_results": {"notes": ["Through its 6 Se, Sn shares edges with 3 Sn, and corners with 6 Ge. Through its 3 Se, Ge shares corners with 6 Sn.", "The strongest bonds, judged by their lengths, form layers, and the shortest contact between those is Se–Se at 3.70 Å.", "Another structure of this formula, one built by analogy with a form of SnGeS₃, in space group P2_1/c, lies 21 meV per atom below the crystal. That structure has a formation energy of −0.365 eV per atom and 27.5 Å³ per atom, and is listed with 20 atoms in its primitive cell. On its own mesh of k-points, that structure's gap is 1.1 eV in r²SCAN+rVV10.", "No lower state came from starting with parallel or opposed spins."]}, "run_times": {"relaxation_and_ground_state": ["The learned potential PET-MAD, first guess at the structure, which DFT may not use (10 atoms): 11 s on 4 vCPUs (AMD EPYC).", "r²SCAN+rVV10 single point, 6 runs (10 atoms): from 10 s (150 k-points, light settings) to 24 s (150 k-points, spin-polarised, light settings) on 4 vCPUs (AMD EPYC), summing to 93 s.", "r²SCAN+rVV10 single point, 4 runs (20 atoms, spin-polarised, light settings): from 7 s (75 k-points) to 19 s (96 k-points) on 16 vCPUs (AMD EPYC), summing to 56 s.", "r²SCAN+rVV10 relaxation, 2 runs (10 atoms): 13 s (150 k-points, 7 steps) and 14 s (8×8×8 k-mesh, 4 steps) on 16 vCPUs (AMD EPYC).", "r²SCAN+rVV10 single point with band energies (10 atoms, 6×6×6 k-mesh, bands at 116 k-points): 12 s on 16 vCPUs (AMD EPYC).", "r²SCAN+rVV10 single point with density of states (10 atoms, 81 k-points, 648-point k-mesh for the density of states): 11 s on 16 vCPUs (AMD EPYC).", "r²SCAN+rVV10+SOC single point with density of states (10 atoms, 81 k-points, 648-point k-mesh for the density of states): 25 s on 16 vCPUs (AMD EPYC).", "Together these used 42 vCPU-minutes."]}}